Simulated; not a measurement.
{"formula": "Mg14NiMnO16", "space_group": "Pmmm", "property": "effective masses", "method": {"name": "r²SCAN+U without spin–orbit coupling or phonons, as the bare bands' conductivity masses, averaged over each edge's carriers at 300 K", "program": "The DFT code and BoltzTraP2 26.3.1"}, "notes": ["A carrier's mass is the harmonic mean over directions.", "The distance to the next band is the least at one k-point, among the states within 0.1 eV of the edge.", "The moments are held in their order, which a real crystal may have lost at 300 K. Another order, even of nearly the same energy, can halve or double a heavy mass.", "Values are capped at 50 mₑ. A heavier mass is only rough, and the interpolation's noise can make it far too light.", "The calculated cell is nearly 32 copies of a smaller one. That folds the bands, so the next band can be the same one, brought from another wavevector.", "These masses can depend strongly on the U, and with the same U two codes differed by a quarter in one of our tests. Real carriers in such a crystal may hop as small polarons, which are left out.", "The remaining notes are on the crystal's structure and ground state.", "In our tests on oxides, the gap in r²SCAN with a U missed measured ones by 0.5 eV on average, and was about as often too wide as too narrow.", "r²SCAN+U can choose the wrong magnetic order, or give one to a crystal that really has none."], "caution": "Some of these results are doubtful; see the notes after them.", "values": {"electron_mass_mₑ": "over 50", "electron_masses_by_direction_mₑ": {"along c": 48, "along a": "over 50", "along b": "over 50"}, "electron_density_of_states_mass_mₑ": 14, "effective_density_of_conduction_states_at_300_K_per_cm3": 1.4e+21, "distance_to_the_next_conduction_band_of_its_spin_eV": 0.01, "hole_mass_mₑ": 2.6, "hole_masses_by_direction_mₑ": {"along a": 1.1, "along b": 5.3, "along c": 42}, "hole_density_of_states_mass_mₑ": 3.8, "effective_density_of_valence_states_at_300_K_per_cm3": 1.9e+20, "distance_to_the_next_valence_band_of_its_spin_eV": 0.12}, "structure": {"cell": {"a": 4.22, "b": 8.442, "c": 8.441}, "sites": [["Mg", "1a", 0, 0, 0], ["Mg", "1e", 0, 0.5, 0], ["Mg", "2o", 0.5, 0.2495, 0], ["Mg", "2p", 0.5, 0.2467, 0.5], ["Mg", "2s", 0.5, 0, 0.2511], ["Mg", "2t", 0.5, 0.5, 0.2481], ["Mg", "4u", 0, 0.2483, 0.2497], ["Ni", "1c", 0, 0, 0.5], ["Mn", "1g", 0, 0.5, 0.5], ["O", "1b", 0.5, 0, 0], ["O", "1d", 0.5, 0, 0.5], ["O", "1f", 0.5, 0.5, 0], ["O", "1h", 0.5, 0.5, 0.5], ["O", "2m", 0, 0.2488, 0], ["O", "2n", 0, 0.2444, 0.5], ["O", "2q", 0, 0, 0.248], ["O", "2r", 0, 0.5, 0.2431], ["O", "4v", 0.5, 0.25, 0.2508]], "relaxed_in": "r²SCAN+U (U = 2.4 eV on Ni and 1.7 eV on Mn)", "starting_structure": "a calculated one from the Materials Project"}, "ground_state": {"method": "r²SCAN+U", "program": "dft", "energy_above_hull_meV_per_atom": 7, "magnetic_order": "antiferromagnetic"}, "notes_on_the_results": {"notes": ["Electrons: 47.5 mₑ along c, 55 along a and 56 along b, with a harmonic mean of 53. Their density-of-states mass, with all bands and valleys, is 14.4 mₑ. At the edge's own wavevector, the next band of its spin lies 0.17 eV higher. Among the states within 0.1 eV of the edge, that vertical distance falls to about 0.01 eV.", "The remaining notes are on the crystal's structure and ground state.", "The lowest calculated mixture of competing phases rests on the fitted energy of Ni, with which that metal's compounds are usually off by 0.1 eV for each of its atoms, and seldom by over 0.3. Alloys and other metal-rich compounds of Ni are left out in r²SCAN+U, and one of them might lower the mixture."], "on_the_method": {"known_error": "We have no test on magnets or on bands as narrow as its electrons', whose masses depend strongly on the functional and the U, and whose real carriers often hop as small polarons."}}, "run_times": {"this_property": ["r²SCAN+U single point with band energies, 7 runs (64 atoms, 96 k-points, spin-polarised): from 45 s (bands at 26 k-points) to 3.8 min (bands at 158 k-points) on 16 vCPUs (AMD EPYC), summing to 22 min.", "BoltzTraP2, band interpolation and Boltzmann transport (64 atoms, 8 bands, 362 irreducible k-points): 4 s on 4 vCPUs (AMD EPYC).", "Together these used 5.8 vCPU-hours."]}}